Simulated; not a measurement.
{"formula": "BaCoRhGe2", "space_group": "I-4m2", "property": "magnetic moments under pressure", "method": {"name": "r²SCAN, from cells of slightly less and more volume with the shape and atoms relaxed, at 0 K", "program": "dft", "known_error": "In our tests of r²SCAN on three strongly magnetic metals, the net moment's fall with pressure was within 12% of the measured one in two of them, but three times too small in YFe₂, and in 29 crystals whose d ln m/d ln V was 1 or more, another meta-GGA found no magnetic order in half, and typically differed by a factor of two in the rest."}, "notes": ["The remaining notes are on the crystal's structure and ground state.", "r²SCAN puts the magnetic metals Cr, Fe and Co too low in energy beside many of their compounds, so one that has been made can seem unstable, most of all where that element is among its competing phases."], "caution": "The crystal's structure or ground state is in some doubt; see the notes after the results.", "values": {"log_moment_slope_with_log_volume": 20.5, "hydrostatic_bulk_modulus_GPa": 61.4}, "structure": {"cell": {"a": 4.089, "c": 12.309}, "sites": [["Ba", "2a", 0, 0, 0], ["Co", "2c", 0, 0.5, 0.25], ["Rh", "2d", 0, 0.5, 0.75], ["Ge", "4e", 0, 0, 0.3484]], "relaxed_in": "r²SCAN", "starting_structure": "a calculated one from the Open Quantum Materials Database"}, "ground_state": {"method": "r²SCAN", "program": "dft", "energy_above_hull_meV_per_atom": 56, "magnetic_order": "antiferromagnetic", "kind_of_order_is_decided_in_this_method": false}, "notes_on_the_results": {"notes": ["With 2% less and more volume (steps of 0.02 in ln V), and the shape and atoms relaxed, in the same magnetic order, the pressure changes by +1.28 and −1.18 GPa, which is a bulk modulus of 61.4 GPa. Each 1% of volume changes a by 0.18% and c by 0.65%.", "The integral of the spin density's size, which is 0.13 μB per atom, changes by −50.62% when squeezed and by +31.45% when stretched, so d ln m/d ln V is 20.52.", "The remaining notes are on the crystal's structure and ground state.", "The magnetic order is undecided, since the lowest states are too close to rank with confidence. Only some starts reach its moments, and DFT often gives such a metal moments that the real one lacks, so this one's may not be real."]}, "run_times": {"this_property": ["r²SCAN relaxation in a fixed cell, 8 runs (10 atoms, 480 k-points, spin-polarised): from 57 s (2 steps) to 3.5 min (3 steps) on 16 vCPUs, summing to 12 min."]}}